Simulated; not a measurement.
{"formula": "CuHg2BS4", "space_group": "I-4", "property": "point defect", "of": {"defect": "Eu on Hg's site", "site": ["Hg", "2c", 0, 0.5, 0.25]}, "method": {"name": "r²SCAN supercell at one k-point, searched from several starting structures in PBEsol, corrected for its size, and set against HSE06's band edges", "program": "VASP 6.6.1, with our DFT code for the band edges and the permittivity, and pydefect 0.10.1 for the correction", "known_error": "Levels of a 4f shell weren't checked against measurement, but in r²SCAN Eu's lay 1.1 and 2.9 eV nearer the valence band, in two crystals, than an empirical model of spectra puts them; formation energies were 0.5 eV off for Schottky and Frenkel pairs, nearly all in halides, and a like calculation of neutral oxygen vacancies was 0.8 eV off."}, "notes": ["Where Eu has a partly filled d or f shell, its levels are less sure, since r²SCAN misplaces such a shell. Spin–orbit coupling is left out, though it is strong in the f shell of Eu.", "Each charge's spin was set by Hund's rule. Only the nearest neighbours are listed, so longer bonds may be left out.", "The remaining notes are on the crystal's structure and ground state.", "r²SCAN puts Cu's and Ag's filled d levels too high, so such a compound's gap is typically 0.6 to 1.1 eV too narrow, and can close."], "caution": "Some of these results are doubtful; see the notes after them.", "structure": {"cell": {"a": 5.493, "c": 10.195}, "sites": [["Cu", "2a", 0, 0, 0], ["Hg", "2b", 0, 0, 0.5], ["Hg", "2c", 0, 0.5, 0.25], ["B", "2d", 0, 0.5, 0.75], ["S", "8g", 0.1786, 0.2794, 0.8638]], "relaxed_in": "r²SCAN", "starting_structure": "a calculated one from the Alexandria database"}, "values": {"host_band_gap_eV": 1.25, "stable_charges": [0], "further_charges_may_be_stable": true, "transition_levels": [], "formation_energy_with_fermi_level_at_valence_band_top_eV": {"0": 0.72, "-1": 2.41}, "formation_energy_with_fermi_level_in_mid_gap_eV": 0.72, "growth_for_these_energies": {"favours_the_defect": "most", "chemical_potentials_from_elements_at_0_K_eV": {"Eu": -4.63, "Hg": 0.0}, "in_equilibrium_with": ["the phases into which the crystal would decompose, in its place", "elemental Hg", "solid HgS from the Materials Project", "solid CuBS₂ from the Materials Project", "solid B₂S₃ from our own calculations", "solid Eu₂CuS₃ (structure by analogy)"]}, "unpaired_electrons": {"0": 7}}, "ground_state": {"method": "r²SCAN", "program": "our DFT code", "energy_above_hull_meV_per_atom": 34, "magnetic_order": "none"}, "notes_on_the_results": {"notes": ["Charges from +1 to −1 were calculated, in a supercell of 48 atoms whose images lie 10.1 Å apart. There, at one mean-value k-point, away from Γ, VASP relaxed 13 defect structures with PBEsol, and then, with r²SCAN, the best at each charge that the defect held. A relaxation stops, often at its first step in the second functional, once it is predicted to gain under 4 meV more in the first or 8 meV in the second, and that gain is counted. One that runs out of steps may have up to 50 meV left. The size correction (after Kumagai and Oba) uses a static permittivity of 17.2 to 19.8 by axis, from our DFT code's perturbation theory with r²SCAN. That functional gives this crystal a direct gap of only 0.44 eV, so the permittivity is a rough one, from a coarse k-mesh that avoids the points of high symmetry. Of two sites it is on the one that is lowest at a charge of +1, by 0.54 eV in PBEsol. Its other charges were started only there, and on another site its levels may differ.", "Aligned by the mean electrostatic potential, HSE06's valence-band top lies 0.59 eV below r²SCAN's, and its conduction-band bottom 0.21 eV above r²SCAN's, whose gap is 0.45 eV with the supercell's settings. These values leave out spin–orbit coupling, which hardly changes the ground state's gap. Unless it is said below, a deep level stays put while those edges move, so its depth changes by that edge's shift.", "The defect is neutral at every Fermi level, with no level in the gap. No negative state was found to be stable in the gap (though the crossing (0/−1) lies only 0.43 eV inside the conduction band). It isn't clear whether one of its orbitals shifts with a band edge from r²SCAN to HSE06, which leaves its donor level (between 0.60 and 1.25 eV below the conduction-band bottom) unsettled.", "At a charge of 0, with seven unpaired electrons and 98% of the atoms' spin on one Eu, it has 4 S at 2.78 to 2.81 Å, where Hg had 4 S at 2.61 Å.", "These energies put the crystal 34 meV per atom above its competing phases of other formulas, so it is taken as level with them, which narrows the chemical potentials' range or fixes them.", "These further numbers aren't settled. A state at a charge of +1 isn't counted, since a carrier is too loosely held for this method to be trusted on its energy. If it is counted, then by r²SCAN's own states, at +1, 0 and −1, (+1/0) lies 0.06 eV above the valence-band top. A carrier in a wide orbital is counted from its band edge there, and moves with it from r²SCAN to HSE06. The energy of so spread a hole depends on the cell. At its one k-point, the perfect crystal's highest filled level lies 0.15 eV below the valence-band top."]}, "run_times": {"this_property": ["Our DFT code, HSE06 single point with band energies (8 atoms, 5×5×5 k-mesh, bands at 2 k-points): 1.9 min on 16 vCPUs (Intel Xeon).", "Our DFT code, r²SCAN single point with band energies (8 atoms, 128 k-points, bands at 4 k-points): 4 s on 4 vCPUs (AMD EPYC 9R45).", "Our DFT code, r²SCAN DFPT permittivity and Born charges with their ground state (8 atoms, 4×4×4 k-mesh): 3.5 min on 4 vCPUs (AMD EPYC 9R14).", "Our DFT code, r²SCAN DFPT Γ-point phonons with their ground state (8 atoms, 4×4×4 k-mesh): 15 min on 4 vCPUs (AMD EPYC 9R45).", "pydefect, finite-size charge corrections, 11 runs: 1 to 3 s each on 4 vCPUs, summing to 21 s.", "Its runs, timed or not, include those on the perfect crystal, and any on an element, but not those behind its hull of competing phases."]}}